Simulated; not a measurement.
{"formula": "LiNbO3", "space_group": "R-3", "property": "orbital make-up of the electronic states", "method": {"name": "r²SCAN, with Löwdin's projections of the states", "program": "our DFT code", "known_error": "In our tests on 61 crystals, our DFT code and VASP agreed within 0.05 eV on a centre and 1 point on a share nine times in ten, but another choice of orbitals often changes a share by 10 to 60% of itself, and typically moves a centre by 0.1 eV, or by 0.3 for an early metal's d and 0.7 for a metal's p."}, "notes": ["Our DFT code projects the states on free atoms' orbitals, made orthogonal by Löwdin's method, and our own script averages over energy, so counts and shares are approximate.", "A shell's centre is the mean energy of the middle 80% of its filled states, over all its element's atoms, and its marks are the means around their 10% and 90% points. Its count includes its share of the bonds, so a formally empty shell has one too.", "What a shell has below the lowest energy that is counted, as in the 2s bands of N, O and F, is left out, so its count can be short.", "Energies are from the valence-band top, and states are counted down to −12 eV. A shell may have gaps between its marks, so its centre is a mean and needn't be a level. Weight in a distant band can pull a mark far out, and the centre too.", "The shares of the highest filled and the lowest empty state are means over any states that are degenerate with them. Those within 0.3 eV can differ, since a flatter band nearby can outweigh that state.", "The rest of the states lies in shells that aren't named, such as most elements' outer s, or in no orbital, as between the atoms. Most metals' empty p shells aren't projected on, so their neighbours' counts and shares take in part of that weight.", "The remaining notes are on the crystal's structure and ground state.", "A real form can lie above another if it is made at high pressure or temperature. DFT can also misrank two forms, as r²SCAN puts rutile above anatase, and hcp Co above bcc.", "In a wide-gap oxide of Ti, V, Nb, Ta, Mo or W, the gap in r²SCAN is typically 0 to 15% below the measured edge of absorption, by our tests."], "values": {"filled_shells": {"Nb 4d": {"electrons_per_atom": 2.5, "centre_eV": -3.1, "lower_mark_eV": -4.1, "upper_mark_eV": -1.3}, "O 2p": {"electrons_per_atom": 4.9, "centre_eV": -1.69, "lower_mark_eV": -3.8, "upper_mark_eV": -0.3}}, "shares_within_0.3_eV_of_the_valence_band_top_percent": {"O 2p": 96, "Nb 4d": 2, "the rest": 2}, "shares_within_0.3_eV_of_the_conduction_band_bottom_percent": {"Nb 4d": 73, "O 2p": 22, "the rest": 5}, "shares_of_the_highest_filled_state_percent": {"O 2p": 97, "Nb 4d": 1, "the rest": 2}, "shares_of_the_lowest_empty_state_percent": {"Nb 4d": 76, "O 2p": 18, "the rest": 6}}, "structure": {"cell": {"a": 5.209, "c": 14.219}, "sites": [["Li", "6c", 0, 0, 0.1433], ["Nb", "6c", 0, 0, 0.3562], ["O", "18f", 0.029, 0.3173, 0.2556]], "relaxed_in": "r²SCAN", "starting_structure": "a measured one from the Crystallography Open Database"}, "ground_state": {"method": "r²SCAN", "program": "our DFT code", "energy_above_hull_meV_per_atom": 31, "magnetic_order": "none"}, "notes_on_the_results": {"notes": ["The remaining notes are on the crystal's structure and ground state.", "The crystal lies 31 meV per atom above another structure of this formula, a measured one (COD 2101175) in space group R3c."]}, "run_times": {"this_property": ["Our DFT code, r²SCAN single point with density of states (10 atoms, 6×6×6 k-mesh, 13×13×13 k-mesh for the density of states): 24 s on 16 vCPUs (Intel Xeon)."]}}